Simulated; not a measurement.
{"series": "Rh(CH2CHCHCH2)(Cp)* → Rh(CH2CHCCH2)(Cp)* + H* (Cp is cyclopentadienyl, C5H5) on Rh(111)", "what_changes": "the layer that covers the face", "about": "These values are gathered from the members' own records, and the series may have further members that aren't given here. A pair of members is compared in the methods that have both. The methods disagree on it if two put it in opposite orders, each by more than any stated margin, and it's otherwise too close to tell if one is within that margin. Signs are counted likewise. A percentage is null where the mean size is within the margin. Agreement between methods doesn't show that they're right.", "quantities": [{"quantity": "the top above the free molecule, in eV", "methods_and_checks": ["Plane-wave PAW DFT. rev-vdW-DF2 made the structures and vibrations, from starts that learned potentials proposed, and r²SCAN+rVV10, optB88-vdW and RPBE are single points on those structures. optB88-vdW is close kin to rev-vdW-DF2, so their agreement shows little. RPBE has no dispersion, so it binds large fragments too weakly, to the slab and to each other. A star marks what is adsorbed. Energies are electronic, with no zero-point energy unless they say so. PET-MAD ran with D3 dispersion. A covered cell keeps its whole layer, and no barrier to getting through that is counted. Against 15 barriers of small molecules on Ru, Rh, Ir and NiAl, derived from measurements (three are those of functionals that match molecular beams, one of them RPBE), the mean absolute error was 0.41 eV (46% of the mean size) in rev-vdW-DF2, 0.50 (55%) in r²SCAN+rVV10, 0.35 (39%) in optB88-vdW and 0.16 (18%) in RPBE. On average rev-vdW-DF2 put the 7 from the gas 0.56 eV (77%) too low, the 5 splittings on the surface 0.29 eV (31%) too low and the 3 recombinations 0.28 eV (22%) too high. In rev-vdW-DF2, 29 differences between them of over 0.2 eV (0.87 on average) were 58% off, and 86% had the right sign. So rev-vdW-DF2 missed our pass mark (0.2 eV and 25%, with differences under 50% off and 85% right in sign). RPBE met it. Trends between faces are barely tested. No measured case had a halogen, a precursor or a large ligand, or was on Mo or a silicide. That check is of clean faces. Among spectators only two values were checked, water's binding among O on Ru and CO's barrier to burning among O on Rh (with 0.44 of a layer, against the measured 0.5), and the mean absolute error was 0.18 eV (20% of the mean size) in rev-vdW-DF2, 0.33 (37%) in r²SCAN+rVV10, 0.18 (21%) in optB88-vdW and 0.27 (30%) in RPBE. These are too few for a pass."], "members": [{"member": "none", "rev-vdW-DF2": -2.18, "r²SCAN+rVV10": -2.69, "optB88-vdW": -2.04, "RPBE": 0.31}, {"member": "(Cp)*, 3 in the cell, or 1.9 a nm² (Cp is cyclopentadienyl, C5H5)", "note": "Its own record lists doubts.", "rev-vdW-DF2": -0.93, "r²SCAN+rVV10": -1.45, "optB88-vdW": -0.74, "RPBE": 2.62}, {"member": "NH*, 9 in the cell, or 5.7 a nm²", "note": "Its own record lists doubts.", "rev-vdW-DF2": 0.21, "r²SCAN+rVV10": -0.24, "optB88-vdW": 0.33, "RPBE": 3.09}, {"member": "CO*, 12 in the cell, or 7.6 a nm²", "note": "Its own record lists doubts.", "rev-vdW-DF2": -1.2, "r²SCAN+rVV10": -1.9, "optB88-vdW": -1.11, "RPBE": 2.75}, {"member": "O*, 16 in the cell, or 10.2 a nm²", "note": "Its own record lists doubts.", "rev-vdW-DF2": -0.39, "r²SCAN+rVV10": -0.76, "optB88-vdW": -0.47, "RPBE": 1.38}, {"member": "H*, 20 in the cell, or 12.7 a nm²", "note": "Its own record lists doubts.", "rev-vdW-DF2": -0.32, "r²SCAN+rVV10": -0.67, "optB88-vdW": -0.26, "RPBE": 2.13}], "agreement": {"margin": 0.05, "all methods but RPBE": {"on_each_member's_sign": {"agree": 5, "disagree": 1}, "on_each_pair's_order": {"agree": 15, "disagree": 0}}, "all methods": {"on_each_member's_sign": {"agree": 0, "disagree": 6}, "on_each_pair's_order": {"agree": 10, "disagree": 5}}, "r²SCAN+rVV10 against rev-vdW-DF2": {"on_each_member's_sign": {"agree": 5, "disagree": 1}, "on_each_pair's_order": {"agree": 15, "disagree": 0}, "mean_difference": -0.483, "mean_absolute_difference_as_percent_of_the_mean_size": 55.4, "mean_absolute_difference_in_changes_between_members_as_percent_of_their_mean_size": 14.9}, "optB88-vdW against rev-vdW-DF2": {"on_each_member's_sign": {"agree": 6, "disagree": 0}, "on_each_pair's_order": {"agree": 15, "disagree": 0}, "mean_difference": 0.0867, "mean_absolute_difference_as_percent_of_the_mean_size": 13.0, "mean_absolute_difference_in_changes_between_members_as_percent_of_their_mean_size": 10.7}, "RPBE against rev-vdW-DF2": {"on_each_member's_sign": {"agree": 1, "disagree": 5}, "on_each_pair's_order": {"agree": 10, "disagree": 5}, "mean_difference": 2.85, "mean_absolute_difference_as_percent_of_the_mean_size": 326.8, "mean_absolute_difference_in_changes_between_members_as_percent_of_their_mean_size": 96.4}}}]}